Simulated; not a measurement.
{"property": "formation energy and charge levels of a defect in a 2D semiconductor or insulator", "host": "monolayer WSe₂ (2H) under 4% biaxial tension", "formula": "WSe2", "defect": "Re on a site of W", "symbol": "Re_W", "series": ["Atoms on a site of W, in monolayer WSe₂ under 4% biaxial tension, with what is put in changing", "Re_W in monolayer WSe₂, with the biaxial strain changing"], "method": "Plane-wave PAW DFT in our DFT code, on a free-standing monolayer that repeats only in its plane, with no symmetry and no vibrations. r²SCAN+rVV10 made 57 rough relaxations in a cell of 48 sites at one k-point, from different sites, remade bonds, random moves and net spins, and from the lowest neutral shapes among 120 relaxations in the learned potential PET-MAD and in another. r²SCAN+rVV10 relaxed the lowest few at each charge in the main cell of 108 sites at Γ, and HSE06, which has no dispersion here, relaxed the lowest few of those, and each charge's shape at the next. r²SCAN+rVV10 also tried HSE06's lowest. rev-vdW-DF2 relaxed only r²SCAN+rVV10's lowest, or failing that HSE06's. Each of these three functionals has its own lattice, which is strained and held. Forces were brought under 0.025 eV/Å. The charges from −2 to +2 were tried. The screened hybrid is a single point on HSE06's structure. It is r²SCAN with a share of exact exchange that follows the sheet's calculated screening, from 6% at short range to 100% at long range. Spin–orbit coupling is only in the values that name it, which are single points with any moment along the normal. Each listed charge's lowest state in the main cell was tested by our DFT code's search for lower electronic states. A charged cell is corrected to a lone defect by our own form of the dielectric-slab correction (after Komsa and others, Phys. Rev. X 4, 031044), with r²SCAN+rVV10's static polarisabilities and the far atoms' potentials.", "lab_check_and_known_error": "This kind missed its lab check for levels, sites and ionisation energies, and passed it for the type of doping. The levels were measured by tunnelling in Mo and W dichalcogenides on substrates, while these sheets are free, and are themselves uncertain by 0.1 to 0.35 eV. With spin–orbit shifts added, HSE06's one-electron levels missed 21 measured depths by 0.30 eV on average (14% of the gap, against a mark of 10%), mostly by being shallower, and ordered 87% of clearly different pairs rightly. Its charge transition levels missed 12 by 0.29 eV (15%), the screened hybrid's by 0.27 (14%), and both ordered only 55% rightly. HSE06 had the measured type of doping in 24 of 26 cases, and the site, shape or spin in 10 of 14, some of them measured on thicker crystals, and two hosts' ionisation energies missed by 3% on average. Before doubtful measurements were set aside those were 25 of 29, 10 of 15 and, for three hosts, 6%. No formation energy was checked against a measurement. In r²SCAN+rVV10, and mostly in Mo and W dichalcogenides, a cell about twice as large moved formation energies and levels by 0.02 eV on average (under 1% of the mean energy or gap), though a shallow carrier's can move by 0.2. In that functional VASP repeated 49 formation energies to 0.02 eV on average (0.7% of their mean size), and 99 levels to under 0.01 eV (0.3% of the gap). In 59 cases from across this kind, a search with three times the starts found an HSE06 state that was over 0.1 eV lower (4% of a typical gap) at 10 of 195 charges, by up to 0.85 eV, though at none in a Mo or W dichalcogenide.", "definitions": "A defect counts as named while its guests stay near their sites and no other atom leaves its own by most of a bond. Other defects of the same atoms, such as swaps, weren't searched in full. Charge transition levels are thermodynamic, between the lowest shapes and spins found at each charge, and include the weakly screened energy of charging a sheet in vacuum. Of the band gaps, only the screened hybrid's and G₀W₀'s have that energy too, so a level just beyond another method's edge (a negative depth) can be inside a free sheet's gap. The screened hybrid's depths can be a few tenths of an eV too large, as its gap is mostly wider than G₀W₀'s and lacks spin–orbit coupling. A substrate or a dielectric would narrow the gap, and make donors and acceptors shallower. A carrier spreads over the cell if its mean weight on the outer half of the atoms is over 60% of that on all. A charge that is only such a carrier isn't counted, and a method that doesn't hold a charge has no value for its levels. A defect that is positive at mid-gap acts as a donor, and one that is negative as an acceptor, while a neutral one may still be a deep trap. There two charges are given where a level lies within 0.1 eV, and a neutral defect's spread carrier counts as given up. The screening length is 2π times the in-plane polarisability. One-electron levels are Kohn–Sham eigenvalues above that method's valence band, aligned by the far atoms with no charge correction. They're among the ten bands on either side of the last filled one, less those that spread over the cell. Without spin or spin–orbit coupling each holds two electrons. HSE06's solid reservoirs have r²SCAN+rVV10's cells, which are scaled to its own minimum unless they hold layers, chains or molecules. In a limit that is rich in one of the host's elements, the monolayer sets the other's, and no further compound is considered. A method in which the monolayer is unstable against its elements has no such limits. Heights count from the bent sheet, and nearest atoms are in Å from the defect's middle, with z along the normal. Moments are Hirshfeld's. A small v is a vacancy.", "notes": ["HSE06 suits metals poorly, so its formation energies that rest on metallic Re are less sure, though the levels don't rest on that. In HSE06, r²SCAN+rVV10 and rev-vdW-DF2 that metal has a cohesion of about 6.8, 8.0 and 8.1 eV an atom.", "At the charge +2, r²SCAN+rVV10 didn't hold a further hole at the defect.", "At the charge -2, r²SCAN+rVV10 didn't hold a further electron at the defect.", "In the screened hybrid the charge -1 is stable over less than 0.15 eV, which is within the method's error."], "host_values": {"lattice_constants_Å": {"HSE06": [3.419], "r²SCAN+rVV10": [3.431], "rev-vdW-DF2": [3.437]}, "bonds_in_HSE06_Å": {"W–Se": [2.55]}, "band_gap_eV": {"HSE06": 1.49, "screened hybrid": 1.95, "r²SCAN+rVV10": 1.12, "rev-vdW-DF2": 1.09, "r²SCAN+rVV10 with spin–orbit coupling": 0.96}, "valence_band_from_the_vacuum_eV": {"HSE06": -5.59, "screened hybrid": -5.85, "r²SCAN+rVV10": -5.4, "rev-vdW-DF2": -5.42, "r²SCAN+rVV10 with spin–orbit coupling": -5.26}, "static_screening_length_in_r²SCAN+rVV10_Å": 47.7, "formation_energy_eV_per_formula_unit": {"HSE06": -1.8, "r²SCAN+rVV10": -1.48, "rev-vdW-DF2": -1.35}}, "formation_energy_when_neutral_eV": {"caution": "Some of these results are doubtful; see the notes after them.", "from hcp Re and bcc W": {"HSE06": 1.34, "r²SCAN+rVV10": 1.33, "rev-vdW-DF2": 1.33}, "on the two limits": "They are lower bounds, since a guest's own compounds with the host's elements may form first, which can raise them by several eV.", "W-rich, with Re from hcp Re": {"HSE06": 1.34, "r²SCAN+rVV10": 1.33, "rev-vdW-DF2": 1.33}, "Se-rich, with Re from hcp Re": {"HSE06": -0.46, "r²SCAN+rVV10": -0.16, "rev-vdW-DF2": -0.02}, "notes_on_the_results": {"caution": ["The defect overlaps its images, so this value depends on the cell's size. In r²SCAN+rVV10 it moves by +0.17 eV from Γ to the zone's boundary."]}}, "charge_with_the_Fermi_level_at_mid_gap": {"HSE06": "+1", "screened hybrid": "+1", "r²SCAN+rVV10": "+1 or 0", "rev-vdW-DF2": "+1 or 0"}, "charges_stable_within_the_gap": {"HSE06": [1, 0], "screened hybrid": [1, 0, -1]}, "charge_transition_levels": [{"transition": "(+1/0)", "caution": "Some of these results are doubtful; see the notes after them.", "from_the_vacuum_eV": {"HSE06": -4.69, "screened hybrid": -4.72, "r²SCAN+rVV10": -4.79, "rev-vdW-DF2": -4.81, "r²SCAN+rVV10 with spin–orbit coupling": -4.79}, "above_the_valence_band_eV": {"HSE06": 0.9, "screened hybrid": 1.13, "r²SCAN+rVV10": 0.61, "rev-vdW-DF2": 0.61, "r²SCAN+rVV10 with spin–orbit coupling": 0.47}, "below_the_conduction_band_eV": {"HSE06": 0.59, "screened hybrid": 0.83, "r²SCAN+rVV10": 0.51, "rev-vdW-DF2": 0.48, "r²SCAN+rVV10 with spin–orbit coupling": 0.5}, "notes_on_the_results": {"caution": ["The defect overlaps its images, so this value depends on the cell's size. In r²SCAN+rVV10 it moves by +0.17 eV from Γ to the zone's boundary."]}}, {"transition": "(0/-1)", "caution": "Some of these results are doubtful; see the notes after them.", "from_the_vacuum_eV": {"HSE06": -3.96, "screened hybrid": -3.99, "r²SCAN+rVV10": -4.08, "rev-vdW-DF2": -4.12, "r²SCAN+rVV10 with spin–orbit coupling": -4.08}, "above_the_valence_band_eV": {"HSE06": 1.63, "screened hybrid": 1.86, "r²SCAN+rVV10": 1.32, "rev-vdW-DF2": 1.3, "r²SCAN+rVV10 with spin–orbit coupling": 1.18}, "below_the_conduction_band_eV": {"HSE06": -0.15, "screened hybrid": 0.09, "r²SCAN+rVV10": -0.21, "rev-vdW-DF2": -0.21, "r²SCAN+rVV10 with spin–orbit coupling": -0.21}, "notes_on_the_results": {"caution": ["The defect overlaps its images, so this value depends on the cell's size. In r²SCAN+rVV10 it moves by +0.29 eV from Γ to the zone's boundary."]}}], "agreement_of_the_methods": "HSE06, r²SCAN+rVV10 and rev-vdW-DF2 agree on the sign of the formation energy from the elements, and span 0.01 eV, or 1% of the largest. HSE06, screened hybrid, r²SCAN+rVV10 and rev-vdW-DF2 agree on its charge at mid-gap, though a level lies close to there. From the vacuum, the 4 functionals' (+1/0) levels span 0.12 eV, or 8% of HSE06's gap. From the vacuum, the 4 functionals' (0/-1) levels span 0.16 eV, or 11% of HSE06's gap.", "states": [{"charge": 1, "method": "HSE06", "net_spin_μB": 0, "structure": "One Re lies on a site of W, with 6 Se at 2.53 Å and 6 W at 3.41 Å.", "Bader_charges_e": ["Re +0.70"], "one_electron_levels_in_the_gap_eV": {"HSE06": ["1.32: empty, 74% on W, 16% on Se, 10% on Re"], "r²SCAN+rVV10 with spin–orbit coupling": ["0.79 (×2): empty"]}, "charge_correction_eV": 0.69, "nearest_atoms": ["Re 0.00 0.00 0.00", "Se -1.70 -0.98 -1.60", "Se 0.00 1.96 1.60", "Se 0.00 1.96 -1.60", "Se -1.70 -0.98 1.60", "Se 1.69 -0.98 1.60", "Se 1.69 -0.98 -1.60", "W -1.71 -2.95 0.00", "W -1.70 2.96 0.00", "W 1.70 2.96 0.00", "W -3.42 0.00 0.00", "W 1.71 -2.96 0.00", "W 3.41 0.00 0.00"]}, {"charge": 0, "method": "HSE06", "net_spin_μB": 1, "structure": "One Re lies on a site of W, with 6 Se at 2.52 Å and 6 W at 3.44 Å.", "largest_moments_μB": ["Re 0.28", "W 0.07", "W 0.07", "W 0.07", "W 0.06", "W 0.06", "W 0.06"], "Bader_charges_e": ["Re +0.73"], "one_electron_levels_in_the_gap_eV": {"HSE06": ["1.06: up, filled, 69% on W, 17% on Se, 14% on Re"], "r²SCAN+rVV10 with spin–orbit coupling": ["0.74: filled"]}, "nearest_atoms": ["Re 0.00 0.00 0.00", "Se -1.70 -0.98 1.58", "Se -1.70 -0.98 -1.58", "Se 0.00 1.96 1.59", "Se 0.00 1.96 -1.59", "Se 1.70 -0.98 1.59", "Se 1.70 -0.98 -1.58", "W 3.44 0.01 0.00", "W -1.73 2.97 0.00", "W 1.73 2.97 0.00", "W -3.44 0.01 0.00", "W 1.71 -2.99 0.00", "W -1.71 -2.98 0.00"]}, {"charge": -1, "method": "HSE06", "net_spin_μB": 0, "structure": "One Re lies on a site of W, with 6 Se at 2.52 Å and 6 W at 3.46 Å.", "Bader_charges_e": ["Re +0.73"], "one_electron_levels_in_the_gap_eV": {"HSE06": ["1.20: filled, 71% on W, 16% on Se, 13% on Re"], "r²SCAN+rVV10 with spin–orbit coupling": ["0.83 (×2): filled"]}, "charge_correction_eV": 0.62, "nearest_atoms": ["Re 0.00 0.00 0.00", "Se 0.00 1.97 1.57", "Se 1.70 -0.99 1.57", "Se 1.70 -0.99 -1.57", "Se -1.70 -0.98 1.57", "Se -1.71 -0.98 -1.57", "Se 0.00 1.97 -1.57", "W 3.45 0.02 0.00", "W 1.74 2.98 0.00", "W -3.46 0.02 0.00", "W -1.71 -3.00 0.00", "W 1.71 -3.00 0.00", "W -1.74 2.98 0.00"], "next_states_found": [{"higher_by_eV": {"HSE06": 0.08}, "net_spin_μB": 0, "structure": "One Re lies 0.26 Å sideways from a site of W, with 6 Se at 2.47 (×2) and 2.56 (×4) Å and 4 W at 3.24 (×2) and 3.39 (×2) Å."}]}], "run_times": ["r²SCAN+rVV10 single point in our DFT code (48 atoms): 34 s on 4 vCPUs (Intel Xeon).", "r²SCAN+rVV10 rough relaxations of the search, up to eight in turn, in our DFT code, 15 runs (48 atoms): 57 to 4,293 s each on 4 vCPUs (AMD EPYC, Intel Xeon).", "relaxations with a learned potential, and not DFT (48 atoms): 6 s on one shared H100.", "relaxations with the learned potential PET-MAD, and not DFT (48 atoms): 73 s on 16 vCPUs (Intel Xeon).", "r²SCAN+rVV10 single point in our DFT code, 5 runs (108 atoms): 67 to 88 s each on 16 vCPUs (AMD EPYC, AMD EPYC 9755, Intel Xeon, Intel Xeon 6975P-C).", "r²SCAN+rVV10 relaxation in our DFT code, 9 runs (108 atoms): 99 to 550 s each on 16 vCPUs (AMD EPYC, Intel Xeon).", "HSE06 single point in our DFT code (108 atoms): 291 s on 16 vCPUs (AMD EPYC 9755).", "HSE06 relaxation in our DFT code, 4 runs (108 atoms): 13 to 18 s each on one H100.", "HSE06 search for a lower electronic state in our DFT code, 4 runs (108 atoms): 42 to 151 s each on one H100.", "r²SCAN+rVV10 search for a lower electronic state in our DFT code, 3 runs (108 atoms): 309 to 1,761 s each on 16 vCPUs (Intel Xeon).", "screened hybrid single point in our DFT code (108 atoms): 25 s on one H100.", "screened hybrid single point with a search for a lower electronic state in our DFT code, 3 runs (108 atoms): 45 to 114 s each on one H100.", "rev-vdW-DF2 single point in our DFT code (108 atoms): 64 s on 16 vCPUs (Intel Xeon).", "rev-vdW-DF2 relaxation with a search for a lower electronic state in our DFT code, 3 runs (108 atoms): 91 to 311 s each on 16 vCPUs (AMD EPYC, Intel Xeon).", "r²SCAN+rVV10 spin–orbit single point in our DFT code (108 atoms): 15 s on one H100.", "r²SCAN+rVV10 spin–orbit single point with a search for a lower electronic state in our DFT code, 3 runs (108 atoms): 21 to 40 s each on one H100."]}